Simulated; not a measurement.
{"title": "The resistivity that dilute Mg adds to Al3Nb", "method": "Plane-wave PAW DFT in our DFT code, at 570 eV with a Fermi–Dirac smearing of 0.1 eV. In a small cell of 64 sites, r²SCAN relaxed each defect from one or more shaken starts with no symmetry, and the lowest end was searched for lower electronic and magnetic states in each functional but LAK, which is run without spin, and only where r²SCAN finds no moment. A moment that gains under 0.01 eV is dropped. That form, and up to two within 0.2 eV of it, were then relaxed with their symmetry held in a large cell of 256 sites at the crystal's own lattice, which chose between them. The resistivity is that of a lone defect in the infinite metal, to all orders in the large cell's self-consistent potential (on 5×5×5 k-points), and is averaged over its equivalent sites and orientations. One at.% is one defect for each 100 of the crystal's atoms. The final runs, which give the resistivities, moments and energies (but for those of the next lowest ends), have a smearing of 0.03 eV instead, unless a doubt says otherwise. They start from the structures and moments that were found with 0.1 eV, and have no spin where there were no moments. PBEsol, RPBE and LAK take the same structure, scaled to their own volume of the crystal. It's the cold, dilute limit, with no phonons, clusters or Kondo effect, and with no spin–orbit coupling unless that is named.", "our tests": "In our r²SCAN tests on about ten symmetric defects in six good metals, a denser mesh or a smearing of 0.04 eV changed the resistivity by at most 2%, and a cell of half the size by at most 4% (or 5% for one very weak scatterer). On 28 impurities' places, about twice as many fresh starts of the same kinds found nothing lower by more than about 0.01 eV, but other kinds of start often did. The functionals' spread is no bound on the error. In the cases that have a smearing of 0.03 eV and a denser mesh, one or three fewer divisions changed about 1,000 resistivities with no moment by a median 0.1%, and none by over 10%. Of those with a moment, they changed 2 of 164 in compounds by over 10%, and 8 of 57 in elements. In nonmagnetic hosts they changed the cells' moments by a median 6%, and about one in six by over 20%. The lab check had a smearing of 0.1 eV. Where H, B, C, N, O, F, P, S, Cl or Ar stands for a host atom, it was also searched from farther off that site. That found a lower form or pair at about one site in five, as their records say. Other guests had that search only in a few roomy hosts. About 600 of the searched sites also had a wider search in VASP, which led to a still lower form or pair at about 4% of them, so some of the rest probably have one too.", "lab check": "This method passed its lab check on elemental metals. The main method differed from the measured residual resistivities of 67 solutes and vacancies, in 12 elemental metals, by 30% on average, where our limit for passing is 35%. The 6 vacancies were off by a factor of 1.6 on average (5 too high), and the 12 solutes in cobalt by a factor of 1.6 on average (11 too low). The worst was a magnetic solute, too low by a factor of 4.9 in r²SCAN, but within a quarter in three other functionals. The main method differed from 6 less certain values, among them Ru's only two, by a factor of 2.3 on average. We found no measurement for Rh, Ir or a compound.", "host": {"formula": "Al3Nb", "structure": "D022", "space group": "I4/mmm (139)", "a, b and c in r²SCAN, Å": [3.835, 3.835, 8.579]}, "defects": [{"defect": "Mg on the Al site 2b", "the added resistivity in the dilute limit, in µΩ·cm per at.%, as a mean over directions": {"r²SCAN": 15.8, "PBEsol": 13.2, "RPBE": 13.9, "LAK": 18.8}, "the methods' range, as % of their mean": 36, "that resistivity along each axis, in r²SCAN": {"a": 15.6, "c": 16.1}, "that resistivity from the small cell, in r²SCAN": {"relaxed": 21.4, "with the host's atoms left on their sites": 25.8}, "the relaxed defect, in r²SCAN": {"nearest atoms' distances from it, Å (and those of their sites in the perfect crystal)": ["4 Nb at 2.77 (2.71)", "8 Al at 2.88 (2.88)"], "largest move of a host atom, Å": 0.06, "swelling of the crystal at a fixed number of sites, Å³, from the stress": 4.4, "Bader charge, e": 1.51, "host atoms' median Bader charges, e": {"Nb": -0.59}}, "search": {"starts": 1}, "doubts": ["Some of these results are doubtful; see the notes after them."], "notes_on_the_results": {"doubts": ["Defects add very much in this crystal, as they do in semimetals. The value is only the slope at vanishing concentration, with the pure, cold crystal's Fermi level. A whole at.% would shift and blur the bands, and may add far less, as it may at room temperature.", "The small cell's value is 35% higher, so the large one's may not have converged."]}}, {"defect": "Mg on the Al site 4d", "the added resistivity in the dilute limit, in µΩ·cm per at.%, as a mean over directions": {"r²SCAN": 18.7, "PBEsol": 15.1, "RPBE": 15.6, "LAK": 22.5}, "the methods' range, as % of their mean": 41, "that resistivity along each axis, in r²SCAN": {"a": 13.6, "c": 29.0}, "that resistivity from the small cell, in r²SCAN": {"relaxed": 28.1, "with the host's atoms left on their sites": 30.3}, "the relaxed defect, in r²SCAN": {"nearest atoms' distances from it, Å (and those of their sites in the perfect crystal)": ["4 Al at 2.73 (2.71)", "4 Al at 2.87 (2.88)", "4 Nb at 2.93 (2.88)"], "largest move of a host atom, Å": 0.05, "swelling of the crystal at a fixed number of sites, Å³, from the stress": 4.9, "Bader charge, e": 1.54, "host atoms' median Bader charges, e": {"Nb": -0.59}}, "search": {"starts": 1}, "doubts": ["Some of these results are doubtful; see the notes after them."], "notes_on_the_results": {"doubts": ["Defects add very much in this crystal, as they do in semimetals. The value is only the slope at vanishing concentration, with the pure, cold crystal's Fermi level. A whole at.% would shift and blur the bands, and may add far less, as it may at room temperature.", "The small cell's value is 50% higher, so the large one's may not have converged.", "In r²SCAN and PBEsol the program warns that the defect's disturbance fills the supercell."]}}, {"defect": "Mg on the Nb site", "the added resistivity in the dilute limit, in µΩ·cm per at.%, as a mean over directions": {"r²SCAN": 148.0, "PBEsol": 133.0, "RPBE": 131.0, "LAK": 155.0}, "the methods' range, as % of their mean": 17, "that resistivity along each axis, in r²SCAN": {"a": 169.0, "c": 106.0}, "that resistivity from the small cell, in r²SCAN": {"relaxed": 206.0, "with the host's atoms left on their sites": 226.0}, "the relaxed defect, in r²SCAN": {"nearest atoms' distances from it, Å (and those of their sites in the perfect crystal)": ["4 Al at 2.76 (2.71)", "8 Al at 2.92 (2.88)"], "largest move of a host atom, Å": 0.05, "swelling of the crystal at a fixed number of sites, Å³, from the stress": 5.4, "Bader charge, e": 1.58, "host atoms' median Bader charges, e": {"Nb": -0.6}}, "search": {"starts": 1}, "doubts": ["Some of these results are doubtful; see the notes after them."], "notes_on_the_results": {"doubts": ["Defects add very much in this crystal, as they do in semimetals. The value is only the slope at vanishing concentration, with the pure, cold crystal's Fermi level. A whole at.% would shift and blur the bands, and may add far less, as it may at room temperature.", "The small cell's value is 39% higher, so the large one's may not have converged.", "Its r²SCAN energy of formation is about 0.4 eV lower than in the small cell, and so may not have converged.", "In r²SCAN, PBEsol, RPBE and LAK the program warns that the defect's disturbance fills the supercell."]}}], "where it sits": {"about": "Each place's energy over the lowest one's, in eV, with any host atom that it replaces returned to the crystal. Vibrations are left out, and this doesn't say how much dissolves. The energies depend on the host's chemical potentials, and are given at the two outer bounds, where one of its own point defects costs nothing. A compound that forms a second phase first can stop an eV or more short of either. A functional is left out if those defects lack it, or if in it they would form by themselves. A place that is lowest at both bounds is lowest at any composition, and otherwise these don't settle it.", "at the bound that is rich in Al": {"on the Al site 2b": {"r²SCAN": 1.26, "PBEsol": 1.21, "RPBE": 1.02}, "on the Al site 4d": {"r²SCAN": 1.44, "PBEsol": 1.37, "RPBE": 1.17}, "on the Nb site": {"r²SCAN": 0.0, "PBEsol": 0.0, "RPBE": 0.0}}, "at the bound that is rich in Nb": {"on the Al site 2b": {"r²SCAN": 0.0, "PBEsol": 0.0, "RPBE": 0.0}, "on the Al site 4d": {"r²SCAN": 0.18, "PBEsol": 0.16, "RPBE": 0.16}, "on the Nb site": {"r²SCAN": 2.99, "PBEsol": 2.75, "RPBE": 2.66}}, "halfway between those": {"on the Al site 2b": {"r²SCAN": 0.0, "PBEsol": 0.0, "RPBE": 0.0}, "on the Al site 4d": {"r²SCAN": 0.18, "PBEsol": 0.16, "RPBE": 0.16}, "on the Nb site": {"r²SCAN": 0.87, "PBEsol": 0.77, "RPBE": 0.82}}}, "series": ["The resistivity of Mg in place of an atom in conductors for wiring (those whose own defects typically add over 60 µΩ·cm per at.%)", "The resistivity of foreign atoms on the Al site 2b of Al3Nb", "The resistivity of foreign atoms on the Al site 4d of Al3Nb", "The resistivity of foreign atoms on the Nb site of Al3Nb"], "structures, in r²SCAN": {"crystal": {"primitive vectors, Å": [[-3.8346, 0.0, 0.0], [0.0, 3.8346, 0.0], [1.9173, -1.9173, -4.2896]], "atoms, Å": ["Al -1.9173 1.9173 0", "Al 0 1.9173 -2.1448", "Al -1.9173 0 -2.1448", "Nb 0 0 0"], "supercell, in primitive vectors": [[2, 2, 4], [-1, -5, -2], [3, -1, -2]]}, "Mg on the Al site 2b": {"place in the crystal, Å": [-1.917, 1.917, 0.0], "nearest atoms, from there": ["Mg 0 0 0", "Nb -1.961 1.961 0", "Nb 1.961 -1.961 0", "Nb 1.961 1.961 0", "Nb -1.961 -1.961 0", "Al 1.929 0 -2.137", "Al 0 -1.929 -2.137", "Al 0 1.929 2.137", "Al -1.929 0 2.137", "Al 0 1.929 -2.137", "Al -1.929 0 -2.137", "Al 0 -1.929 2.137", "Al 1.929 0 2.137", "Al 0 -3.826 0", "Al 0 3.826 0", "Al -3.826 0 0", "Al 3.826 0 0", "Nb 0 0 -4.281", "Nb 0 0 4.281"]}, "Mg on the Al site 4d": {"place in the crystal, Å": [0.0, 1.917, -2.145], "nearest atoms, from there": ["Mg 0 0 0", "Al -1.932 -1.932 0", "Al -1.932 1.932 0", "Al 1.932 1.932 0", "Al 1.932 -1.932 0", "Al -1.907 0 2.143", "Al 0 1.907 -2.143", "Al 0 -1.907 -2.143", "Al 1.907 0 2.143", "Nb -1.95 0 -2.181", "Nb 0 -1.95 2.181", "Nb 0 1.95 2.181", "Nb 1.95 0 -2.181", "Al 0 -3.82 0.002", "Al 0 3.82 0.002", "Al -3.82 0 -0.002", "Al 3.82 0 -0.002", "Al 0 0 -4.291", "Al 0 0 4.291"]}, "Mg on the Nb site": {"place in the crystal, Å": [0.0, 0.0, 0.0], "nearest atoms, from there": ["Mg 0 0 0", "Al -1.954 -1.954 0", "Al -1.954 1.954 0", "Al 1.954 -1.954 0", "Al 1.954 1.954 0", "Al 0 -1.957 -2.17", "Al 0 1.957 -2.17", "Al -1.957 0 -2.17", "Al -1.957 0 2.17", "Al 0 1.957 2.17", "Al 1.957 0 2.17", "Al 0 -1.957 2.17", "Al 1.957 0 -2.17", "Nb 0 -3.826 0", "Nb 0 3.826 0", "Nb -3.826 0 0", "Nb 3.826 0 0", "Al 0 0 -4.254", "Al 0 0 4.254"]}}, "run_times": ["r²SCAN relaxation of the perfect crystal in our DFT code (4 atoms): 12 s on 8 vCPUs (AMD EPYC).", "r²SCAN relaxations from several starts, without symmetry, in our DFT code, 3 runs (64 atoms): 208 to 447 s each on 16 vCPUs (AMD EPYC, Intel Xeon).", "r²SCAN search for lower electronic states in our DFT code, 3 runs (64 atoms): 312 to 401 s each on 16 vCPUs (Intel Xeon, Intel Xeon 6975P-C).", "PBEsol stresses of the perfect crystal, for its volume, in our DFT code (4 atoms): 12 s on 8 vCPUs (AMD EPYC).", "PBEsol search for lower electronic states in our DFT code, 3 runs (64 atoms): 82 to 216 s each on 16 vCPUs (Intel Xeon).", "RPBE stresses of the perfect crystal, for its volume, in our DFT code (4 atoms): 12 s on 8 vCPUs (AMD EPYC).", "RPBE search for lower electronic states in our DFT code, 3 runs (64 atoms): 75 to 170 s each on 16 vCPUs (AMD EPYC, AMD EPYC 9755).", "r²SCAN relaxation in our DFT code, 3 runs (256 atoms): 250 to 328 s each on 16 vCPUs (AMD EPYC, Intel Xeon, Intel Xeon 6975P-C).", "r²SCAN residual resistivity in our DFT code, 12 runs (64 to 256 atoms): 13 to 63 s each on one H100.", "r²SCAN single point on the perfect supercell in our DFT code, 2 runs (64 to 256 atoms): 6 to 126 s each on 16 vCPUs (AMD EPYC, Intel Xeon).", "r²SCAN single point on the perfect supercell in our DFT code (256 atoms): 10 s on one H100.", "PBEsol residual resistivity in our DFT code, 6 runs (256 atoms): 28 to 35 s each on one H100.", "PBEsol single point on the perfect supercell in our DFT code (256 atoms): 89 s on 16 vCPUs (Intel Xeon).", "PBEsol single point on the perfect supercell in our DFT code (256 atoms): 9 s on one H100.", "RPBE residual resistivity in our DFT code, 6 runs (256 atoms): 27 to 53 s each on one H100.", "RPBE single point on the perfect supercell in our DFT code (256 atoms): 59 s on 16 vCPUs (AMD EPYC).", "RPBE single point on the perfect supercell in our DFT code (256 atoms): 26 s on one H100.", "LAK stresses of the perfect crystal, for its volume, in our DFT code (4 atoms): 38 s on 8 vCPUs (Intel Xeon).", "LAK residual resistivity in our DFT code, 6 runs (256 atoms): 51 to 64 s each on one H100.", "r²SCAN stresses of the perfect crystal, for its volume, in our DFT code (4 atoms): 24 s on 8 vCPUs (AMD EPYC)."]}